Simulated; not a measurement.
{"material": "amorphous Hf₀.₉Zr₀.₁O₁.₇₁N₀.₁₉ on Si", "family": "amorphous insulators on silicon, germanium and other cubic channels", "design": {"channel": "Si", "host": "Hf", "guest": "Zr", "share": 0.1, "nitrogen": 0.1}, "what": "one cell of amorphous Hf₀.₉Zr₀.₁O₁.₇₁N₀.₁₉", "formula": "Hf31Zr3N6O59", "method": "Quenched from the melt with the learned potential PET-MAD, which also gave the vibrations, and relaxed with its cell in r²SCAN (our DFT code). The gap with vibrations is from one snapshot, so its difference from the gap at rest is noisy. A gap is at Γ. It passes over one filled level for every 20 anions, and up to as many empty ones that are spread over fewer than ten atoms. The optical permittivity is from r²SCAN in VASP.", "check_against_measurements": {"summary": "This method failed its check, against internal photoemission from one group on 12 channels and photoemission from seven groups on silicon. Between channels, a change in the insulator's conduction edge over the channel's valence edge was 0.68 eV off (root mean square), where 0.5 was allowed and predicting no change gives 0.70. A change of insulator was 0.69 eV off for electrons, against 0.64, and 0.87 for holes, against 0.92. Without silica, both were about twice as far off as predicting no change. Against internal photoemission, the conduction edges of insulators other than silica lay 0.5 eV too low on silicon, on average, and 0.5 eV too high on germanium. Barriers for holes were 0.7 eV too high on average, and Al₂O₃'s and HfO₂'s on silicon 0.9 to 2.3 eV too high. Nine of the alloy channels weren't compared, SiGe among them. The channel's gap, which the barrier for electrons subtracts, is unchecked, as are the density, the permittivity and the bonds.", "properties": {}}, "caveats": ["By our own rule, a cell is partly crystallised if its cations' strongest Bragg peak is over half a perfect crystal's. Glassy ones have 0.15 to 0.4 of it, and some lie between.", "The hybrid's gaps of these glasses can miss those of real films by about 2 eV either way. Silica's is 9.9 eV against a measured 8.9 (Afanas'ev and Stesmans, 2000)."], "quench_ps": 14.7, "partly_crystallised": false, "density_g_cm3": 8.794, "optical_permittivity_zz": 4.535, "gap_ev": {"r2scan": 4.02, "hse06": 4.958, "dielectric_dependent_pbe0": 5.46, "dielectric_dependent_pbe0_with_vibrations": 5.195}, "cations": {"Hf": {"anions_around": 6.323, "median_bond_angstrom": 2.114}, "Zr": {"anions_around": 6.333, "median_bond_angstrom": 2.079}}, "largest_force_left_ev_angstrom": 0.025, "structure_from_learned_potential": {"lattice_angstrom": [[10.913, 0.0, 0.0], [0.0, 10.913, 0.0], [0.0, 0.0, 10.913]], "sites_fractional": [["Hf", 0.0152, 0.752, 0.6523], ["O", 0.0694, 0.9534, 0.3482], ["N", 0.0792, 0.094, 0.0465], ["O", 0.4524, 0.2652, 0.9312], ["Hf", 0.0844, 0.6074, 0.3028], ["Hf", 0.6049, 0.3813, 0.2567], ["Hf", 0.6672, 0.6512, 0.7706], ["Hf", 0.5318, 0.4749, 0.5811], ["O", 0.6961, 0.8317, 0.8272], ["O", 0.6, 0.6568, 0.5951], ["O", 0.0123, 0.7406, 0.1927], ["Hf", 0.1969, 0.8894, 0.4687], ["O", 0.7129, 0.4862, 0.1333], ["O", 0.104, 0.4719, 0.1753], ["O", 0.1727, 0.8451, 0.0647], ["Hf", 0.7603, 0.2841, 0.5138], ["Hf", 0.575, 0.003, 0.4953], ["N", 0.5696, 0.8487, 0.3876], ["Hf", 0.7212, 0.9953, 0.737], ["O", 0.5723, 0.9804, 0.1093], ["O", 0.5777, 0.6565, 0.9363], ["O", 0.2289, 0.7869, 0.655], ["O", 0.9049, 0.3007, 0.0772], ["O", 0.0245, 0.8, 0.827], ["Zr", 0.8336, 0.1947, 0.2368], ["Hf", 0.4476, 0.6744, 0.3159], ["O", 0.403, 0.5529, 0.4787], ["O", 0.8457, 0.6724, 0.6236], ["Hf", 0.8965, 0.4836, 0.6833], ["Hf", 0.2937, 0.4648, 0.147], ["Hf", 0.0852, 0.2771, 0.1069], ["O", 0.684, 0.2416, 0.1324], ["O", 0.9127, 0.5559, 0.3313], ["O", 0.8643, 0.0067, 0.2277], ["Hf", 0.2772, 0.1804, 0.9024], ["Hf", 0.542, 0.1558, 0.052], ["O", 0.0672, 0.5707, 0.6728], ["Hf", 0.0362, 0.9467, 0.1634], ["O", 0.7791, 0.3366, 0.3354], ["N", 0.4017, 0.8295, 0.9067], ["Hf", 0.038, 0.7097, 0.0014], ["O", 0.8788, 0.1454, 0.4468], ["O", 0.9738, 0.4106, 0.8393], ["O", 0.1722, 0.6061, 0.9281], ["O", 0.2699, 0.6261, 0.2416], ["Hf", 0.3463, 0.9245, 0.7424], ["Hf", 0.8044, 0.6341, 0.2083], ["O", 0.6956, 0.3312, 0.8814], ["O", 0.7155, 0.7824, 0.1199], ["N", 0.7502, 0.9211, 0.5615], ["O", 0.2719, 0.0117, 0.5811], ["O", 0.9012, 0.5936, 0.0435], ["Hf", 0.6831, 0.9158, 0.2486], ["O", 0.5134, 0.9332, 0.6589], ["O", 0.0131, 0.2395, 0.279], ["Hf", 0.1555, 0.4444, 0.8253], ["Hf", 0.5709, 0.2463, 0.7869], ["O", 0.4796, 0.2345, 0.2179], ["O", 0.1557, 0.4865, 0.4431], ["O", 0.0973, 0.7161, 0.4711], ["O", 0.5204, 0.5344, 0.7647], ["N", 0.202, 0.3395, 0.9744], ["O", 0.1975, 0.017, 0.8302], ["O", 0.8228, 0.8095, 0.3445], ["O", 0.3253, 0.7631, 0.4337], ["O", 0.3978, 0.1137, 0.7622], ["Hf", 0.8131, 0.4284, 0.9804], ["O", 0.2131, 0.2792, 0.7352], ["Hf", 0.3371, 0.1604, 0.3098], ["Hf", 0.3909, 0.6241, 0.8732], ["O", 0.2941, 0.543, 0.7247], ["Hf", 0.7078, 0.7442, 0.4783], ["N", 0.9339, 0.3491, 0.5619], ["Hf", 0.3224, 0.1944, 0.6082], ["O", 0.3618, 0.0787, 0.0409], ["O", 0.4575, 0.4908, 0.2431], ["O", 0.6663, 0.1559, 0.6357], ["Hf", 0.339, 0.9018, 0.0963], ["O", 0.8847, 0.0441, 0.7903], ["O", 0.5875, 0.3615, 0.4425], ["Hf", 0.2468, 0.6149, 0.5561], ["O", 0.4563, 0.7745, 0.1576], ["O", 0.6753, 0.0768, 0.3474], ["O", 0.7141, 0.4274, 0.6335], ["O", 0.4575, 0.3196, 0.6528], ["O", 0.7984, 0.5535, 0.8336], ["O", 0.2145, 0.2215, 0.456], ["O", 0.4421, 0.1355, 0.4627], ["Hf", 0.0228, 0.9873, 0.8881], ["O", 0.0216, 0.9183, 0.5724], ["O", 0.9407, 0.8824, 0.0175], ["Hf", 0.8987, 0.969, 0.4412], ["O", 0.2469, 0.2908, 0.2181], ["O", 0.3874, 0.513, 0.0036], ["Zr", 0.59, 0.828, 0.9833], ["O", 0.6192, 0.0839, 0.8802], ["O", 0.6489, 0.6209, 0.3356], ["Zr", 0.0618, 0.3272, 0.4334], ["O", 0.2986, 0.9857, 0.2688]]}, "structure_after_r2scan": {"lattice_angstrom": [[11.029, -0.217, -0.046], [-0.217, 10.732, -0.114], [-0.046, -0.114, 10.909]], "sites_fractional": [["Hf", 0.0243, 0.7526, 0.6477], ["O", 0.0632, 0.9581, 0.3458], ["N", 0.0827, 0.0925, 0.044], ["O", 0.4537, 0.265, 0.9351], ["Hf", 0.0809, 0.6027, 0.2999], ["Hf", 0.6088, 0.3978, 0.2617], ["Hf", 0.6687, 0.6489, 0.7729], ["Hf", 0.5291, 0.4736, 0.58], ["O", 0.7038, 0.835, 0.8241], ["O", 0.602, 0.658, 0.5971], ["O", 0.0111, 0.7417, 0.1919], ["Hf", 0.2, 0.8927, 0.4527], ["O", 0.7159, 0.492, 0.1283], ["O", 0.1034, 0.4746, 0.1645], ["O", 0.1718, 0.8446, 0.0673], ["Hf", 0.7552, 0.2838, 0.5141], ["Hf", 0.5719, 0.9978, 0.4992], ["N", 0.5746, 0.8399, 0.3885], ["Hf", 0.7285, 0.9984, 0.737], ["O", 0.5691, 0.9852, 0.1147], ["O", 0.5748, 0.6685, 0.931], ["O", 0.2287, 0.7789, 0.6616], ["O", 0.9043, 0.2965, 0.0753], ["O", 0.0288, 0.7964, 0.8247], ["Zr", 0.832, 0.2019, 0.2356], ["Hf", 0.4467, 0.6772, 0.3203], ["O", 0.4005, 0.5487, 0.4794], ["O", 0.8511, 0.6729, 0.6206], ["Hf", 0.8952, 0.4865, 0.6881], ["Hf", 0.2937, 0.4682, 0.1443], ["Hf", 0.0841, 0.2791, 0.104], ["O", 0.6839, 0.2505, 0.1342], ["O", 0.9078, 0.5624, 0.3251], ["O", 0.86, 0.0121, 0.2201], ["Hf", 0.2781, 0.1785, 0.9089], ["Hf", 0.5404, 0.1607, 0.0581], ["O", 0.0673, 0.5684, 0.6696], ["Hf", 0.0301, 0.948, 0.1617], ["O", 0.7791, 0.3419, 0.3402], ["N", 0.4019, 0.834, 0.9116], ["Hf", 0.0461, 0.7081, 0.996], ["O", 0.89, 0.1533, 0.4441], ["O", 0.9729, 0.4128, 0.843], ["O", 0.1795, 0.6063, 0.9239], ["O", 0.2686, 0.628, 0.247], ["Hf", 0.3428, 0.9195, 0.743], ["Hf", 0.8124, 0.6462, 0.1992], ["O", 0.6954, 0.3232, 0.8792], ["O", 0.7117, 0.7887, 0.1151], ["N", 0.7511, 0.9209, 0.5624], ["O", 0.2657, 0.0062, 0.5842], ["O", 0.9061, 0.5934, 0.0414], ["Hf", 0.6795, 0.9171, 0.2496], ["O", 0.5061, 0.9276, 0.6576], ["O", 0.0128, 0.2483, 0.2762], ["Hf", 0.1539, 0.4391, 0.8212], ["Hf", 0.5645, 0.2378, 0.7874], ["O", 0.4825, 0.2382, 0.2235], ["O", 0.1445, 0.4804, 0.4401], ["O", 0.1031, 0.7178, 0.465], ["O", 0.5211, 0.5286, 0.7656], ["N", 0.2043, 0.3411, 0.9728], ["O", 0.1986, 0.0115, 0.8319], ["O", 0.8213, 0.8136, 0.3413], ["O", 0.3302, 0.7662, 0.4414], ["O", 0.3954, 0.112, 0.7647], ["Hf", 0.8136, 0.4247, 0.9814], ["O", 0.2108, 0.2729, 0.7346], ["Hf", 0.3375, 0.1636, 0.3092], ["Hf", 0.393, 0.6237, 0.8711], ["O", 0.2942, 0.5365, 0.7192], ["Hf", 0.7139, 0.736, 0.4778], ["N", 0.9281, 0.3466, 0.5718], ["Hf", 0.3196, 0.1893, 0.609], ["O", 0.3583, 0.0819, 0.0535], ["O", 0.4549, 0.4922, 0.2421], ["O", 0.6633, 0.1529, 0.6368], ["Hf", 0.3405, 0.8974, 0.0965], ["O", 0.8898, 0.0511, 0.7919], ["O", 0.5842, 0.36, 0.4424], ["Hf", 0.2467, 0.6115, 0.5535], ["O", 0.4537, 0.777, 0.1646], ["O", 0.6799, 0.0785, 0.3575], ["O", 0.7134, 0.4323, 0.629], ["O", 0.4592, 0.3137, 0.653], ["O", 0.7949, 0.552, 0.8379], ["O", 0.2169, 0.2194, 0.4558], ["O", 0.4388, 0.1268, 0.4628], ["Hf", 0.0242, 0.9865, 0.8861], ["O", 0.0228, 0.9196, 0.5692], ["O", 0.9424, 0.8767, 0.0124], ["Hf", 0.8992, 0.9719, 0.4436], ["O", 0.2478, 0.2915, 0.2149], ["O", 0.3909, 0.519, 0.0043], ["Zr", 0.5932, 0.8458, 0.9744], ["O", 0.6146, 0.0725, 0.8835], ["O", 0.6516, 0.6085, 0.336], ["Zr", 0.0546, 0.3108, 0.4453], ["O", 0.2927, 0.9808, 0.2803]]}, "run_times": ["r²SCAN and HSE06 on the channel's crystal in our DFT code (8 atoms): 26 s on 16 vCPUs (Intel Xeon).", "melt, quench and vibrations of the glass with PET-MAD, 6 runs (99 atoms): 2,649 to 2,935 s each on 4 vCPUs (AMD EPYC).", "r²SCAN relaxation of the glass in our DFT code, 6 runs (99 atoms): 264 to 1,214 s each on 16 vCPUs (AMD EPYC, Intel Xeon).", "levels of the glass in our DFT code, once with HSE06 and twice with dielectric-dependent PBE0, 6 runs (99 atoms): 706 to 851 s each on 16 vCPUs (AMD EPYC, Intel Xeon).", "melt and quench of the insulator on the channel with PET-MAD, 10 runs (216 atoms): 578 to 5,066 s each on 16 vCPUs (AMD EPYC, Intel Xeon).", "r²SCAN relaxation of the stack in our DFT code, 10 runs (216 atoms): 151 to 537 s each on 16 vCPUs (AMD EPYC, Intel Xeon)."]}